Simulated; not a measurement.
{"formula": "AgIn0.75Al0.25Te2", "space_group": "I-42d", "property": "random alloy", "of": {"alloy": "AgIn1-xAlxTe2", "x": 0.25}, "method": {"name": "r²SCAN+rVV10 on a special quasirandom cell of 80 atoms, at 0 K and without the entropy of mixing; the gap is HSE06's without spin–orbit coupling, self-consistent on one k-point, plus what a dense mesh adds in the end members, and with degenerate band edges averaged", "program": "The DFT code, and icet 4.0 for the arrangement", "known_error": "In our tests on 14 alloys of tetrahedral semiconductors, the gap (with spin–orbit coupling, where that was calculated) was on average 0.2 eV narrower than the measured one (mostly at low temperature); outside the nitrides the bowing was on average 0.1 eV off, and usually too small; and six alloys' interaction parameters lay on average 0.03 eV from those fitted to phase diagrams, usually above."}, "notes": ["The gap with spin–orbit coupling is HSE06's, less the 0.18 eV that the coupling takes from the end members' gaps in r²SCAN+rVV10, in proportion.", "The distances are means over each shared site's 4 nearest atoms.", "The formation energy is relative to fcc Ag, fcc In, fcc Al and trigonal Te."], "structure": {"cell": {"a": 6.443, "c": 12.569}, "sites": [["Ag", "4a", 0, 0, 0], [{"In": 0.75, "Al": 0.25}, "4b", 0, 0, 0.5], ["Te", "8d", 0.2519, 0.25, 0.125]], "relaxed_in": "r²SCAN+rVV10", "starting_structure": "one between the relaxed AgInTe2 and AgAlTe2, both begun in the structure of AgInTe2, which is a measured one from the Crystallography Open Database"}, "values": {"band_gap_eV": 1.21, "band_gap_with_spin_orbit_eV": 1.03, "gap_type": "direct", "valence_top_at": "Γ", "conduction_bottom_at": "Γ", "bowing_at_this_x_eV": 0.31, "end_members_gaps_in_this_structure_eV": {"AgInTe2": 0.99, "AgAlTe2": 2.12}, "mixing_energy_meV_per_atom": 2.0, "interaction_parameter_eV_per_shared_site": 0.042, "formation_energy_eV_per_atom": -0.341, "density_g_per_cm3": 5.8, "volume_Å3_per_atom": 32.61, "volume_above_vegards_law_percent": 0.0, "mean_nearest_neighbour_distances_Å": {"In–Te": 2.8, "Al–Te": 2.64}}, "ground_state": {"method": "r²SCAN+rVV10", "program": "dft", "energy_above_hull_meV_per_atom": 2}, "notes_on_the_results": {"notes": ["The structure is the supercell's average, in AgInTe2's symmetry, and the atoms lie up to 0.24 Å from its sites. A learned potential took the relaxation's first steps, and DFT finished it."]}, "run_times": {"this_property": ["r²SCAN+rVV10 single point, 4 runs (8 atoms): from 6 s (32 k-points, spin-polarised) to 13 s (128 k-points) on 4 vCPUs, summing to 37 s.", "r²SCAN+rVV10 relaxation (8 atoms, 75 k-points, 4 steps): 10 s on 4 vCPUs (AMD EPYC 9R45).", "r²SCAN+rVV10 single point with band energies, 2 runs (8 atoms, 5×5×5 k-mesh): 11 s (bands at 3 k-points) and 65 s (bands at 61 k-points) on 4 vCPUs.", "r²SCAN+rVV10+SOC single point with band energies, 2 runs (8 atoms, 75 k-points): 10 s (bands at 9 k-points) and 49 s (with a search for the band edges over many further k-points) on 16 vCPUs.", "The learned potential PET-MAD, first guess at the structure, which DFT may not use (8 atoms): 14 s on 4 vCPUs (AMD EPYC).", "r²SCAN+rVV10 single point, 5 runs (8 atoms): from 10 s (36 k-points, spin-polarised) to 16 s (80 k-points) on 4 vCPUs (AMD EPYC), summing to 62 s.", "r²SCAN+rVV10 relaxation, 2 runs (8 atoms): 12 s (32 k-points, 4 steps) and 13 s (36 k-points, 5 steps) on 4 vCPUs (AMD EPYC).", "r²SCAN+rVV10 relaxation (80 atoms, 2×2×2 k-mesh, 5 steps): 2.5 min on 16 vCPUs (AMD EPYC).", "r²SCAN+rVV10 single point with band energies, 4 runs (8 atoms): from 7 s (10 k-points, bands at 4 k-points) to 17 s (36 k-points, bands at 49 k-points) on 4 vCPUs (AMD EPYC), summing to 40 s.", "r²SCAN+rVV10 single point with band energies (80 atoms, 1 k-point, bands at 1 k-point): 21 s on 16 vCPUs (AMD EPYC).", "The learned potential PET-MAD, relaxations of the shaken end members, with the choice of their supercell (80 atoms): 53 s on 4 vCPUs (AMD EPYC).", "HSE06 single point with band energies, 4 runs (8 atoms, bands at 4 k-points): from 21 s (10 k-points) to 31 s (75 k-points) on 16 vCPUs (AMD EPYC), summing to 1.8 min.", "icet and the learned potential PET-MAD, search for a special quasirandom structure, and its relaxation to start DFT from (80 atoms): 36 s on 4 vCPUs (AMD EPYC).", "r²SCAN+rVV10+SOC single point with band energies, 2 runs (8 atoms, 10 k-points, bands at 4 k-points): 20 to 26 s each on 4 vCPUs (AMD EPYC).", "HSE06 single point with unfolded bands (80 atoms, 1 k-point, bands at 1 k-point): 18 min on 32 vCPUs (AMD EPYC).", "Together these used 11 vCPU-hours.", "Of these, the runs added for a random alloy's supercell (methods run: r²SCAN+rVV10, a learned potential, HSE06, r²SCAN+rVV10+SOC) used 11 vCPU-hours.", "A calculation may also rest on runs that weren't added for it.", "Its runs, timed or not, include those on its pure end members."]}}